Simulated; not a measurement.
{"formula": "Tl3Cu2ZnF9", "space_group": "P-3m1", "property": "relaxed structure and formation energy", "method": {"name": "r²SCAN", "program": "our DFT code", "known_error": "On oxides and halides in our tests, it missed measured formation enthalpies by 0.07 eV per atom and volumes by 1% on average. Its competing phases and elements may have used any of our builds. Put on one zero, their energies agreed within 0.13 meV per atom in nine of ten, but about one magnetic run in fifty ended in another state."}, "notes": ["A learned potential took the relaxation's first steps, and DFT finished it. No distortion of lower symmetry was looked for, except any that an order of spins or orbitals brings, so the crystal may be unstable against one.", "The values with spin–orbit coupling rest on a further run, with no atom moved and the spins started along c. All the others leave it out. In our tests on six compounds, our DFT code and VASP differed by 0.01 eV per atom on average in the coupling's effect on the formation energy.", "The hull is built from a list of measured and predicted phases of these elements, in the same method. Most of those were relaxed by a learned potential and then loosely by DFT, which in a few left the potential's cell as it was.", "In our tests the cohesive energies of 22 transition metals missed by 0.4 eV per atom on average, and a compound carries its elements' errors in proportion.", "Without spin–orbit coupling, which lowers free atoms of Tl, Pb, Bi and Po, the cohesive energy is too high.", "The states at the Fermi level are averaged over about 0.1 eV.", "A label such as Tl1 counts that element's sites, in the structure's order.", "The formation energy is relative to hcp Tl, fcc Cu, hcp Zn and F₂ molecules.", "Our list of phases has no other structure of this formula, so none was compared.", "Without a U, r²SCAN can turn an insulating oxide or halide with moments into a metal.", "r²SCAN can give a metal moments that are too large, or that the real one lacks, and can choose the wrong order."], "caution": "Some of these results are doubtful; see the notes after them.", "values": {"formation_energy_eV_per_atom": -2.021, "energy_above_hull_meV_per_atom": 34, "cohesive_energy_eV_per_atom": 3.58, "band_gap_eV": 0.0, "states_at_fermi_level_per_eV_per_atom": 0.11, "unenhanced_sommerfeld_coefficient_mJ_per_K2_per_mol_of_atoms": 0.25, "density_g_per_cm3": 7.84, "volume_Å3_per_atom": 13.79, "magnetic_order": "ferromagnetic", "kind_of_order_is_decided_in_this_method": false, "net_moment_μB_per_formula_unit": 2.0, "formation_energy_with_spin_orbit_eV_per_atom": -1.982, "band_gap_with_spin_orbit_eV": 0.0, "states_at_fermi_level_with_spin_orbit_per_eV_per_atom": 0.11, "dimensions_of_bonding": 3, "is_polar": false, "nearest_neighbours_Å": {"Cu–F": 2.03, "Zn–F": 2.06, "Tl–F": 2.89}, "neighbours": {"Tl1": "12 F (6 at 2.89 and 6 at 2.90 Å) [TlF₁₂ cuboctahedron]", "Tl2": "12 F (3 at 2.89, 6 at 2.90 and 3 at 2.91 Å) [TlF₁₂ cuboctahedron]", "Cu": "6 F (3 at 2.03 and 3 at 2.06 Å) [CuF₆ octahedron]", "Zn": "6 F at 2.06 Å [ZnF₆ octahedron]", "F1": "2 Cu at 2.03 Å (180° apart) and 4 Tl (2 at 2.90 and 2 at 2.91 Å)", "F2": "1 Zn at 2.06 Å, 1 Cu at 2.06 Å (Zn–F–Cu 180°) and 4 Tl (2 at 2.89 and 2 at 2.90 Å)"}, "shortest_distances_of_other_pairs_Å": {"Tl–Cu": 3.54, "Tl–Zn": 3.55}, "lowest_mixture_of_other_formulas": [{"formula": "TlCuF3", "space_group": "I4/mcm", "share_of_atoms": 0.667, "formation_energy_eV_per_atom": -1.91, "structure_is_from": "our own calculations"}, {"formula": "TlZnF3", "space_group": "Pm-3m", "share_of_atoms": 0.333, "formation_energy_eV_per_atom": -2.348, "structure_is_from": "the Materials Project"}], "energy_above_that_mixture_meV_per_atom": 34}, "structure": {"cell": {"a": 5.8, "c": 7.1}, "sites": [["Tl", "1a", 0, 0, 0], ["Tl", "2d", "1/3", "2/3", 0.336], ["Cu", "2d", "1/3", "2/3", 0.8372], ["Zn", "1b", 0, 0, 0.5], ["F", "3e", 0.5, 0, 0], ["F", "6i", 0.1669, 0.8331, 0.6679]], "relaxed_in": "r²SCAN", "before_relaxation": {"source": "a calculated one from the Alexandria database", "space_group": "P-3m1", "cell": {"a": 5.9, "c": 7.221}, "sites": [["Tl", "1a", 0, 0, 0], ["Tl", "2d", "1/3", "2/3", 0.3354], ["Cu", "2d", "1/3", "2/3", 0.8367], ["Zn", "1b", 0, 0, 0.5], ["F", "3e", 0.5, 0, 0], ["F", "6i", 0.167, 0.833, 0.668]]}}, "notes_on_the_results": {"notes": ["Through its 12 F, Tl1 shares faces with 6 Tl, 6 Cu and 2 Zn, and corners with 12 Tl. Through its 12 F, Tl2 shares faces with 6 Tl, 5 Cu and 3 Zn, and corners with 12 Tl. Through its 6 F, Cu shares faces with 8 Tl, and corners with 3 Cu (Cu–F–Cu 180°) and 3 Zn. Through its 6 F, Zn shares faces with 8 Tl, and corners with 6 Cu.", "The magnetic order is undecided, since the lowest states are too close to rank with confidence.", "The Cu ions lie on a symmetry axis and, by a rough count from the net moment, may have their d level partly filled, and no run started from a Jahn–Teller distortion that alternates from ion to ion. So r²SCAN could have missed a gap that needs such a distortion, or an order of the orbitals or charges.", "It has no gap, as the valence and conduction bands overlap, by at least 0.23 eV.", "With spin–orbit coupling it has no gap, as the valence and conduction bands, of both spins together, overlap by at least 0.23 eV. Without it there is none, as they overlap by at least 0.23 eV. The two overlaps come from different k-points, so a change in them needn't all be the coupling's."]}, "run_times": {"relaxation_and_ground_state": ["The learned potential PET-MAD, first guess at the structure, which DFT may not use (15 atoms): 12 s on 4 vCPUs (AMD EPYC).", "Our DFT code, r²SCAN single point, 6 runs (15 atoms): from 8 s (100 k-points, light settings) to 17 s (100 k-points, spin-polarised, light settings) on 4 vCPUs (Intel Xeon), summing to 79 s.", "Our DFT code, r²SCAN single point, 7 runs (spin-polarised, light settings): from 7 s (30 atoms, 50 k-points) to 32 s (60 atoms, 48 k-points) on 16 vCPUs (Intel Xeon), summing to 2.0 min.", "Our DFT code, r²SCAN relaxation, 4 runs (spin-polarised): from 9 s (15 atoms, 525 k-points, 2 steps) to 21 s (15 atoms, 243 k-points, 6 steps) on 16 vCPUs, summing to 66 s.", "Our DFT code, r²SCAN single point with band energies, 4 runs (15 atoms, 486 k-points, spin-polarised): from 20 s (bands at 8 k-points) to 65 s (bands at 396 k-points) on 16 vCPUs (Intel Xeon), summing to 2.5 min.", "Our DFT code, r²SCAN single point with density of states (15 atoms, 100 k-points, 800-point k-mesh for the density of states, spin-polarised): 22 s on 16 vCPUs (Intel Xeon).", "Our DFT code, r²SCAN+SOC single point with density of states (15 atoms, 100 k-points, 800-point k-mesh for the density of states): 4.4 min on 16 vCPUs (Intel Xeon).", "Our DFT code, r²SCAN+SOC single point with band energies (15 atoms, 100 k-points, bands at 16 k-points): 11 s on 16 vCPUs (AMD EPYC).", "Together these used 2.9 vCPU-hours."]}}